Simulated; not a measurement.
{"formula": "Sr2SnS4", "space_group": "Ama2", "property": "surface energy and band edges", "of": {"face": "(0 1 0)", "termination": "half a plane of Sr, with S at 0.62 Å beneath it as cut"}, "method": {"name": "r²SCAN+rVV10 on a slab, with HSE06 for the band edges that are marked so", "program": "dft", "known_error": "In our tests on ten faces, ionisation energies were on average 0.4 eV off in HSE06 and 0.8 in r²SCAN, and up to 1.1 and 1.7 too low (MgO), and seven faces' affinities 0.3 and 0.4 eV off on average, and up to 0.9 and 1.2; the surface energy is untested."}, "notes": ["The band edges are the crystal's own, and leave out the face's states in the gap.", "The cut leaves half of one plane on each side, and a face that ends in a whole plane can have very different values.", "The cut breaks 13.8 Sr–S (2.93 to 3.41 Å) bonds per nm², for the two new faces together.", "The slab is bare and stoichiometric. A learned potential (PET-OMat) chose its cut and starting positions, from which r²SCAN+rVV10 relaxed it, with its middle held. A reconstruction may have been missed.", "The values leave out spin–orbit coupling.", "The remaining notes are on the crystal's structure and ground state.", "The gap in r²SCAN+rVV10 is typically 20 to 30% too narrow, by our tests."], "values": {"surface_energy_J_per_m2": 0.59, "ionisation_energy_eV": 4.99, "electron_affinity_eV": 1.95, "ionisation_energy_hse06_eV": 5.34, "electron_affinity_hse06_eV": 1.73, "gap_at_face_eV": 2.92, "filled_surface_states_above_valence_top_eV": 0.12, "tensile_surface_stress_averaged_over_directions_N_per_m": -0.1, "outer_atoms_move_out_from_slab_middle_A": {"Sr": -0.55}}, "structure": {"cell": {"a": 9.981, "b": 10.312, "c": 7.269}, "sites": [["Sr", "4a", 0, 0, 0], ["Sr", "4b", 0.25, 0.1912, 0.4607], ["Sn", "4b", 0.25, 0.2773, 0.9725], ["S", "4b", 0.25, 0.0701, 0.8145], ["S", "4b", 0.25, 0.4396, 0.7378], ["S", "8c", 0.0546, 0.2742, 0.1646]], "relaxed_in": "r²SCAN+rVV10", "starting_structure": "a measured one from the Crystallography Open Database", "slab": {"atoms": 42, "thickness_A": 15.5, "surface_cell": {"a": 7.27, "b": 9.98, "gamma": 90.0}}}, "ground_state": {"method": "r²SCAN+rVV10", "program": "dft", "energy_above_hull_meV_per_atom": 20, "magnetic_order": "none"}, "run_times": {"this_property": ["The learned potential PET-OMat, first guess at the structure, which DFT may not use (14 atoms): 9 s on 4 vCPUs (Intel Xeon).", "The learned potential PET-OMat, screening and relaxations of candidate slabs, 3 runs (at most 128 atoms): from 42 s (1 face) to 4.9 min (12 faces) on 16 vCPUs (AMD EPYC), summing to 6.5 min.", "r²SCAN+rVV10 relaxation in a fixed cell, 7 runs (6 k-points, cell with vacuum): from 27 s (28 atoms, 5 steps) to 1.7 min (84 atoms, 6 steps) on 16 vCPUs (AMD EPYC), summing to 6.0 min.", "r²SCAN+rVV10 single point, 8 runs (cell with vacuum): from 24 s (28 atoms, 9 k-points) to 62 s (84 atoms, 6 k-points) on 16 vCPUs (AMD EPYC), summing to 4.3 min.", "r²SCAN+rVV10 single point, 5 runs: from 24 s (14 atoms, 45 k-points) to 41 s (28 atoms, 18 k-points) on 4 vCPUs (AMD EPYC), summing to 2.6 min.", "r²SCAN+rVV10 single point with band energies, 3 runs (cell with vacuum): from 70 s (42 atoms, 9 k-points, bands at 17 k-points) to 2.7 min (84 atoms, 6 k-points, bands at 14 k-points) on 16 vCPUs (AMD EPYC), summing to 5.8 min.", "r²SCAN+rVV10 single point with band energies, 2 runs (14 atoms, bands at 1 k-point): 14 s (18 k-points) and 15 s (24 k-points) on 4 vCPUs (AMD EPYC).", "HSE06 single point with band energies (14 atoms, 18 k-points, bands at 2 k-points): 24 s on 16 vCPUs (AMD EPYC).", "HSE06 single point, 3 runs (cell with vacuum): from 4.4 min (28 atoms, 4 k-points) to 26 min (56 atoms, 4 k-points) on 16 vCPUs (AMD EPYC), summing to 47 min.", "Together these used 19 vCPU-hours.", "These runs were for 4 cuts of its faces together."]}}